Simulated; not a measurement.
{"formula": "SrAu2Zn9", "space_group": "I4_1/amd", "property": "optical response and colour of a metal", "method": {"name": "r²SCAN", "program": "dft", "known_error": "In our tests on 21 metals, its reflectance near 633 nm missed the measured one by 4 percentage points in the median, but by 19 to 28 in copper, TiN and AuAl₂, and in an earlier test by 38 in VN."}, "notes": ["The spectrum is that of independent particles, without local fields or spin–orbit coupling. The free electrons' damping isn't calculated, but taken as 0.1 eV. The transitions between bands are smeared by 0.1 eV, and their lifetimes, which would smooth peaks and dips, are left out.", "A reflectance is a flat surface's at normal incidence, and the colour is that of its mirror reflection in daylight. They and ε are means over polarisations. The film is free-standing and has that mean ε, and the sunlight is AM1.5G. The sphere is far smaller than the wavelength, and a value for a range is a mean over photon energy.", "The lowest plasmon is taken as the first energy at which ε₁ rises through zero with an ε₂ under 2, or under 5 if that zero is sharp. The strongest peak of energy loss can lie far higher. Over 8 eV ε₁ often grazes zero, so the plasmon can be many eV wide, and another zero could have counted. Its energy hasn't been tested against measurement."], "values": {"unscreened_plasma_energy_of_free_electrons_eV": 4.04, "least_unscreened_plasma_energy_over_polarisations_eV": 3.24, "polarisation_of_plasmon_and_onset": "across c", "lowest_plasmon_eV": 11.09, "interband_onset_eV": null, "reflectance_percent": {"450 nm": 66, "550 nm": 67, "633 nm": 67, "650 nm": 68}, "permittivity_at_633_nm": {"ε1": -13, "ε2": 27}, "interband_ε2": {"0.5 eV": 104, "0.75 eV": 63, "1 eV": 43, "1.25 eV": 38, "1.5 eV": 43, "2 eV": 26, "3 eV": 13, "5 eV": 3.9}, "plasmonic_quality_−ε1/ε2_at_633_nm": 0.5, "colour_CIELAB": {"L*": 85, "a*": 0, "b*": 0, "C*": 0}, "sunlight_absorbed_by_an_opaque_piece_percent": 30, "daylight_through_a_10_nm_film_percent": 17, "width_of_hyperbolic_range_eV": 0.0, "absorption_of_a_small_sphere_in_water_um2_per_um3": {"400 to 700 nm": 12, "700 to 1350 nm": 3.4}, "mean_interband_ε2_from_800_to_2500_nm": 53}, "structure": {"origin_choice": 2, "cell": {"a": 10.757, "c": 6.929}, "sites": [["Sr", "4a", 0, 0.75, 0.125], ["Au", "8d", 0, 0, 0.5], ["Zn", "4b", 0, 0.25, 0.375], ["Zn", "32i", 0.123, 0.0404, 0.1781]], "relaxed_in": "r²SCAN", "starting_structure": "a calculated one from the Alexandria database"}, "ground_state": {"method": "r²SCAN", "program": "dft", "energy_above_hull_meV_per_atom": 13, "magnetic_order": "none"}, "notes_on_the_results": {"notes": ["The free electrons' plasma energy is 4.04 eV (4.4 across c and 3.2 along c). The plasmon is given for light polarised across c, where the crystal conducts best. With the transitions between bands, the lowest plasmon lies at 11.09 eV, where that polarisation's ε₁ rises through zero and ε₂, with the free electrons' part, is 1.2.", "For light polarised across c, the ε₂ of the transitions between bands is already over 1 at 0.3 eV, the lowest energy that is looked at, so no onset is given. A clear window, in which it stays under 1 just above the plasmon, is looked for only where the plasmon lies under 5 eV.", "At 633 nm, by axis, ε is −7.8 + 21i across c and −25 + 38i along c. Depending on the polarisation, it reflects 63% across c and 76% along c, a contrast of 13 points.", "The absorption of a small sphere of it in water has no strong, clear peak between 0.5 and 5 eV, but rises to 130 μm² per μm³ by 5 eV. The sphere's plasmon needs ε₁ near −3.5 and a small ε₂.", "From 0.73 eV to 1.58 eV, ε₁ is negative for one polarisation and positive for another. But to count as hyperbolic it has to be larger in size than ε₂ in both, and no such range is 0.05 eV wide. Within that stretch it comes nearest at 1.24 eV, where ε is −13 + 33i across c and 15 + 50i along c."]}, "run_times": {"this_property": ["r²SCAN single point with independent-particle optics (24 atoms, 160 k-points, 80-point k-mesh for the optics, 287 bands, k·p interpolation between the k-points): 52 s on 16 vCPUs (AMD EPYC)."]}}